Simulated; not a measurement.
{"formula": "Nb2RuPtSn2", "space_group": "I-42d", "property": "Mössbauer parameters", "of": {"nucleus": "99Ru"}, "method": {"name": "r²SCAN", "program": "dft", "known_error": "In our tests its isomer shifts missed 11 measured ones by 0.06 mm/s on average, of a range of 1.9."}, "notes": ["The parameters are for atoms at rest. Velocities are for the γ ray of 89.4 keV. The coupling is eQVzz, for the excited level's tabulated quadrupole moment Q of +231 mb (Stone, IAEA, INDC(NDS)-0833, 2021).", "The isomer shift is against Ru metal, from the density at the nucleus by a straight line that is fitted to the measured shifts of 11 sites. Four of those are complex ions, which we calculated in salts of our own choice. We haven't compared this nucleus's calculated couplings with measured ones.", "Spin–orbit coupling is left out, which can move the gradients at and beside Pt and Sn. In our tests it moved some heavy elements' by next to nothing, and Bi's in Bi₂Se₃ by over half.", "The remaining notes are on the crystal's structure and ground state.", "In an intermetallic compound, boride, carbide or silicide of a transition metal, the gap in r²SCAN can be too wide as well as too narrow."], "values": {"sites": {"Ru": {"isomer_shift_mm_per_s": -0.07, "quadrupole_coupling_mm_per_s": 0.09, "Vzz_1e21_V_per_m2": 1.1, "asymmetry": 0, "Vzz_axis": "along c"}}}, "structure": {"cell": {"a": 6.215, "c": 12.394}, "sites": [["Nb", "8d", 0.241, 0.25, 0.125], ["Ru", "4a", 0, 0, 0], ["Pt", "4b", 0, 0, 0.5], ["Sn", "8d", 0.7531, 0.25, 0.125]], "relaxed_in": "r²SCAN", "starting_structure": "a calculated one from the Open Quantum Materials Database"}, "ground_state": {"method": "r²SCAN", "program": "dft", "energy_above_hull_meV_per_atom": 0, "magnetic_order": "none"}, "notes_on_the_results": {"notes": ["By Löwdin's projections, Ru's d orbitals hold 7.44 electrons, and dxy + dx²−y² − (dxz + dyz)/2 − dz² is +0.03, with z along the axis of Vzz. These counts move charge from anions to cations, so they compare only between sites with like neighbours, and to about 0.03 electron. A positive imbalance makes Vzz more positive, but uneven p orbitals, which aren't counted, often outweigh it."]}, "run_times": {"this_property": ["r²SCAN single point with electric field gradients (12 atoms, 144 k-points): 17 s on 4 vCPUs (AMD EPYC).", "r²SCAN single point (12 atoms, 144 k-points): 23 s on 4 vCPUs (AMD EPYC).", "Together these used 2.7 vCPU-minutes."]}}